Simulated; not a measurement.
{"formula": "ZnInGaO4", "crystal": "ordered InGaZnO4", "space_group": "R3m", "property": "how much a point defect lowers the lattice thermal conductivity", "of": {"defect": "Li on In's site", "site": "3a (0, 0, 0.2153)", "charge": -2, "unpaired_electrons": 0, "guest's_distance_from_that_site_in_r²SCAN_Å": 0.0, "masses_amu": {"Li": 6.9, "In": 114.8}, "1e20_per_cm3_as_percent_of_the_atoms": 0.12}, "series": ["Defects on In's site in ordered InGaZnO4, at a charge of −2, as scatterers of heat", "Li on In's site in ordered InGaZnO4, at each charge, as a scatterer of heat", "Li on In's site in different crystals, at a charge of −2, as a scatterer of heat"], "method": {"programs": "VASP 6.6.1 for the forces, phono3py 4.13 for three-phonon scattering and the Boltzmann equation, FourPhonon 1.3 for four-phonon scattering, and our own scripts for the sum over the three lowest branches, isotope scattering (by Tamura's formula), relaxations, force constants and T-matrix", "steps": ["The defect's spin and starting structure were taken from a separate search of ours in VASP, among several structures. By that search's energies in r²SCAN, set against HSE06's band edges, this is its stable charge for Fermi levels from 1.28 to 3.03 eV above the valence-band top, in a gap of 3.03 eV.", "It was relaxed in r²SCAN in supercells of 63 and 175 sites, and from r²SCAN's structure in HSE06 and in PBEsol in 63, each at that method's own lattice constants, in a uniform background charge. Its distances and stretching constants are given for the large supercell in r²SCAN, and for the small one in the other two.", "In each of those, force constants were calculated for the guest and its first neighbours, and for any far-moved or spin-bearing atoms and their neighbours, by moves of ±0.02 Å, with symmetry used for equivalent atoms. In r²SCAN's small supercell that was done for the nearest 14 atoms, out to about the second neighbours, and every method takes the outer ones' part from there. HSE06 and PBEsol take the change from the small supercell to the large one from r²SCAN. Further out, to about 9 Å, the change in the force constants comes from the defect's strain and the pure crystal's third-order constants.", "Each phonon's rate of scattering is the T-matrix's, which holds to all orders for one defect in an endless crystal (after Mingo and others, 2010). It's averaged over the defect's orientations, multiplied by the concentration, and added to the phonon's other rates. A rate that is given for a frequency is a weighted mean over the phonons within about 12% of it, each scaled to it as the fourth power (or within about 20% and as the square, for the pure crystal's). So near a sharp resonance it can be far from the rate at that very frequency. Mass and bonds interfere, so their separate parts don't add up to the whole. A resonance here is a frequency at which one scattering channel's phase shift rises through an odd multiple of π/2, where that channel scatters as strongly as it can. It may be sharp or very broad, and is counted only if the shift goes on by at least 0.1π before it falls back. The shifts are found with the crystal's spectrum smoothed over about 0.2% of its highest frequency, so a resonance that needs a sharper feature of that spectrum, such as a flat band's edge, isn't counted. In 200 tests on coarser grids of frequencies and wavevectors, 96% gave the same result within 3%. In the others the lowest resonance moved by up to 60%, or was found on only one grid.", "The pure crystal was relaxed in each method, at 0 K and with no thermal expansion. HSE06's was relaxed in r²SCAN with the hybrid's change in the forces and stress added, as found in a supercell of 63 atoms.", "Its harmonic force constants come from moving each atom by ±0.02 Å, in r²SCAN in a supercell of 224 atoms. HSE06's and PBEsol's are those, plus the method's own difference from r²SCAN in 63 atoms. Each supercell has one k-point, away from Γ, and a cutoff of 420 eV. The dipoles' long-range part has VASP's Born charges in PBEsol, and the electronic permittivity in r²SCAN from our DFT code. It's multiplied by 1.07 in HSE06 and 0.89 in PBEsol, as fitted to their distant force constants.", "Its third- and fourth-order constants were fitted to the forces in small, randomly shaken supercells, in r²SCAN and in PBEsol. HSE06 has no fit of its own. It takes r²SCAN's, with the third order multiplied by 0.97, the ratio of the two methods' cubic forces in one shaken supercell.", "The conductivity is the lattice's alone, with three-phonon, four-phonon and natural isotope scattering, and is a mean over directions unless one is named. Relaxation times were summed over a mesh of 4,761 wavevectors, except in the three lowest branches, which our own script summed over 6,000 distinct ones that crowd towards Γ. There the three- and four-phonon rates are interpolated, with the three-phonon ones near Γ calculated on meshes two and four times as fine. For longer waves than were calculated, both are taken to fall as the square of the frequency. What the full solution of the Boltzmann equation adds to the relaxation times' result was taken from a mesh of 729 wavevectors, and the tunnelling between branches was added."], "known_error": "This method missed our pass mark against measurements at 300 K. For 11 impurities that give few free carriers, r²SCAN's added thermal resistivity is typically off by a factor of 1.6, either way, where the mark was 1.5. The worst three are off by 2.5 to 3, and the conductivity itself typically by 22%. Of 21 pairs of their samples that differ clearly, 15 are in the right order. A twelfth impurity gave no result. No oxide is in that check. It's much worse for dopants that give free carriers. For five in Si, 3C-SiC and GaN, the measured added resistivity is typically four times r²SCAN's, and can be far more, probably because the carriers' own scattering is left out. So these values aren't those of a crystal with that many free carriers. The change in the force constants is cut off beyond the nearest atoms, in every method alike. Against r²SCAN's own forces for a frozen sound wave, on ten dopants, that put the bonds' part of the scattering off by about 10% in the middle of the acoustic band, and by a typical factor of 1.5 (2.7 at worst) at the lowest frequencies tested, either way. Against published calculations of 12 defects, r²SCAN's added resistivity is within 40% for nine. For three shallow dopants it's about two to four times smaller than theirs, which we haven't explained."}, "results": {"r²SCAN": {"mean_conductivity_at_300_K_without_free_carriers_W_per_m_K": {"pure": 24.6, "1e17 per cm³": 24.6, "1e18 per cm³": 24.6, "1e19 per cm³": 23.9, "1e20 per cm³": 19.5, "1e21 per cm³": 10.3}, "defects_per_cm3_that_lower_it_by": {"a tenth": 3.7e+19, "half": 6e+20}, "with_1e20_defects_per_cm3": {"fall_at_300_K_percent": 21, "added_thermal_resistivity_at_300_K_m_K_per_kW": 11, "conductivity_at_300_K_with_part_of_the_scattering_W_per_m_K": {"the change of mass alone": 22.8, "the change of the bonds alone": 17.7}, "other_conductivities_W_per_m_K": {"across c, at 300 K": {"pure": 27.8, "with_defects": 21.4}, "along c, at 300 K": {"pure": 18.2, "with_defects": 15.8}, "at 200 K": {"pure": 43.5, "with_defects": 30.6}, "at 400 K": {"pure": 17.2, "with_defects": 14.5}, "at 600 K": {"pure": 10.6, "with_defects": 9.49}, "with boundaries that limit free paths to 20 nm, at 300 K": {"pure": 5.76, "with_defects": 4.84}, "with boundaries that limit free paths to 100 nm, at 300 K": {"pure": 10.4, "with_defects": 8.05}, "with boundaries that limit free paths to 1000 nm, at 300 K": {"pure": 17.0, "with_defects": 12.8}}, "below_which_half_of_the_heat_is_carried_by_relaxation_times_at_300_K": {"frequency_THz": {"pure": 1.7}, "free_path_nm": {"pure": 180}}, "mean_scattering_rates_of_phonons_at_300_K_per_ns": {"0.5 THz": {"by_the_defects": 0.079, "by_their_mass_alone": 0.014, "by_their_bonds_alone": 0.067, "in_the_pure_crystal": 1.8}, "1 THz": {"by_the_defects": 1.2, "by_their_mass_alone": 0.2, "by_their_bonds_alone": 1.3, "in_the_pure_crystal": 8.0}, "1.5 THz": {"by_the_defects": 5.4, "by_their_mass_alone": 0.95, "by_their_bonds_alone": 44, "in_the_pure_crystal": 21}, "2 THz": {"by_the_defects": 12, "by_their_mass_alone": 1.8, "by_their_bonds_alone": 25, "in_the_pure_crystal": 37}, "3 THz": {"by_the_defects": 64, "by_their_mass_alone": 13, "by_their_bonds_alone": 65, "in_the_pure_crystal": 130}, "4 THz": {"by_the_defects": 89, "by_their_mass_alone": 31, "by_their_bonds_alone": 82, "in_the_pure_crystal": 170}}}, "lowest_resonance": {"frequency_THz": 4.1}, "the_guest's_neighbours": [{"to": "3 O", "distance_Å": 2.24, "stretching_constant_eV_per_Å2": -0.6}, {"to": "3 O", "distance_Å": 2.27, "stretching_constant_eV_per_Å2": -0.7}], "In's_neighbours_in_the_pure_crystal": [{"to": "6 O", "distance_Å": 2.19, "stretching_constant_eV_per_Å2": 4.3}], "principal_stiffnesses_against_moving_that_atom_alone_eV_per_Å2": {"Li": [1.4, 2.2, 2.2], "In in the pure crystal": [10.3, 19.5, 19.5]}}, "HSE06": {"mean_conductivity_at_300_K_without_free_carriers_W_per_m_K": {"pure": 25.5, "1e17 per cm³": 25.5, "1e18 per cm³": 25.4, "1e19 per cm³": 24.6, "1e20 per cm³": 19.9, "1e21 per cm³": 10.6}, "defects_per_cm3_that_lower_it_by": {"a tenth": 3.4e+19, "half": 5.8e+20}, "with_1e20_defects_per_cm3": {"fall_at_300_K_percent": 22, "added_thermal_resistivity_at_300_K_m_K_per_kW": 11, "conductivity_at_300_K_with_part_of_the_scattering_W_per_m_K": {"the change of mass alone": 23.6, "the change of the bonds alone": 18.1}, "other_conductivities_W_per_m_K": {"across c, at 300 K": {"pure": 28.7, "with_defects": 21.7}, "along c, at 300 K": {"pure": 19.1, "with_defects": 16.3}, "at 200 K": {"pure": 44.8, "with_defects": 30.9}, "at 400 K": {"pure": 17.8, "with_defects": 14.7}, "at 600 K": {"pure": 11.0, "with_defects": 9.74}, "with boundaries that limit free paths to 20 nm, at 300 K": {"pure": 5.88, "with_defects": 4.85}, "with boundaries that limit free paths to 100 nm, at 300 K": {"pure": 10.7, "with_defects": 8.06}, "with boundaries that limit free paths to 1000 nm, at 300 K": {"pure": 17.4, "with_defects": 12.8}}, "below_which_half_of_the_heat_is_carried_by_relaxation_times_at_300_K": {"frequency_THz": {"pure": 1.7}, "free_path_nm": {"pure": 180}}, "mean_scattering_rates_of_phonons_at_300_K_per_ns": {"0.5 THz": {"by_the_defects": 0.072, "by_their_mass_alone": 0.013, "by_their_bonds_alone": 0.062, "in_the_pure_crystal": 1.7}, "1 THz": {"by_the_defects": 1.1, "by_their_mass_alone": 0.19, "by_their_bonds_alone": 29, "in_the_pure_crystal": 8.2}, "1.5 THz": {"by_the_defects": 5.0, "by_their_mass_alone": 0.92, "by_their_bonds_alone": 170, "in_the_pure_crystal": 20}, "2 THz": {"by_the_defects": 12, "by_their_mass_alone": 1.9, "by_their_bonds_alone": 17, "in_the_pure_crystal": 35}, "3 THz": {"by_the_defects": 63, "by_their_mass_alone": 12, "by_their_bonds_alone": 59, "in_the_pure_crystal": 120}, "4 THz": {"by_the_defects": 110, "by_their_mass_alone": 30, "by_their_bonds_alone": 79, "in_the_pure_crystal": 170}}}, "lowest_resonance": {"frequency_THz": 3.1}, "the_guest's_neighbours": [{"to": "3 O", "distance_Å": 2.25, "stretching_constant_eV_per_Å2": -0.8}, {"to": "3 O", "distance_Å": 2.28, "stretching_constant_eV_per_Å2": -0.9}], "In's_neighbours_in_the_pure_crystal": [{"to": "6 O", "distance_Å": 2.19, "stretching_constant_eV_per_Å2": 4.1}], "principal_stiffnesses_against_moving_that_atom_alone_eV_per_Å2": {"Li": [1.3, 2.0, 2.0], "In in the pure crystal": [10.3, 19.5, 19.5]}}, "PBEsol": {"mean_conductivity_at_300_K_without_free_carriers_W_per_m_K": {"pure": 23.3, "1e17 per cm³": 23.3, "1e18 per cm³": 23.2, "1e19 per cm³": 22.6, "1e20 per cm³": 18.6, "1e21 per cm³": 9.94}, "defects_per_cm3_that_lower_it_by": {"a tenth": 3.9e+19, "half": 6.3e+20}, "with_1e20_defects_per_cm3": {"fall_at_300_K_percent": 20, "added_thermal_resistivity_at_300_K_m_K_per_kW": 11, "conductivity_at_300_K_with_part_of_the_scattering_W_per_m_K": {"the change of mass alone": 21.6, "the change of the bonds alone": 16.7}, "other_conductivities_W_per_m_K": {"across c, at 300 K": {"pure": 26.2, "with_defects": 20.3}, "along c, at 300 K": {"pure": 17.5, "with_defects": 15.2}, "at 200 K": {"pure": 41.0, "with_defects": 29.2}, "at 400 K": {"pure": 16.3, "with_defects": 13.8}, "at 600 K": {"pure": 10.2, "with_defects": 9.13}, "with boundaries that limit free paths to 20 nm, at 300 K": {"pure": 5.48, "with_defects": 4.63}, "with boundaries that limit free paths to 100 nm, at 300 K": {"pure": 9.81, "with_defects": 7.7}, "with boundaries that limit free paths to 1000 nm, at 300 K": {"pure": 16.0, "with_defects": 12.2}}, "below_which_half_of_the_heat_is_carried_by_relaxation_times_at_300_K": {"frequency_THz": {"pure": 1.6}, "free_path_nm": {"pure": 190}}, "mean_scattering_rates_of_phonons_at_300_K_per_ns": {"0.5 THz": {"by_the_defects": 0.088, "by_their_mass_alone": 0.015, "by_their_bonds_alone": 0.074, "in_the_pure_crystal": 1.9}, "1 THz": {"by_the_defects": 1.3, "by_their_mass_alone": 0.22, "by_their_bonds_alone": 1.4, "in_the_pure_crystal": 8.4}, "1.5 THz": {"by_the_defects": 5.9, "by_their_mass_alone": 1.0, "by_their_bonds_alone": 40, "in_the_pure_crystal": 22}, "2 THz": {"by_the_defects": 13, "by_their_mass_alone": 1.9, "by_their_bonds_alone": 25, "in_the_pure_crystal": 40}, "3 THz": {"by_the_defects": 58, "by_their_mass_alone": 12, "by_their_bonds_alone": 62, "in_the_pure_crystal": 120}, "4 THz": {"by_the_defects": 84, "by_their_mass_alone": 30, "by_their_bonds_alone": 78, "in_the_pure_crystal": 190}}}, "lowest_resonance": {"frequency_THz": 3.9}, "the_guest's_neighbours": [{"to": "3 O", "distance_Å": 2.23, "stretching_constant_eV_per_Å2": -0.5}, {"to": "3 O", "distance_Å": 2.27, "stretching_constant_eV_per_Å2": -0.7}], "In's_neighbours_in_the_pure_crystal": [{"to": "6 O", "distance_Å": 2.19, "stretching_constant_eV_per_Å2": 4.1}], "principal_stiffnesses_against_moving_that_atom_alone_eV_per_Å2": {"Li": [1.3, 2.1, 2.1], "In in the pure crystal": [9.7, 18.4, 18.4]}}}, "agreement": "At 300 K, 1e20 of these defects per cm³ lower the mean conductivity by 21% in r²SCAN, 22% in HSE06 and 20% in PBEsol. So the methods agree closely on the added resistivity, whose largest value is 1.03 times the smallest. Beside that of the In that it replaces, the guest's mean stiffness is 88% lower in r²SCAN, 89% lower in HSE06 and 88% lower in PBEsol. In every method the change of the bonds alone scatters more than that of mass. The lowest resonance is at 4.1 THz in r²SCAN, 3.1 THz in HSE06 and 3.9 THz in PBEsol.", "structure": {"host": {"cell_in_Å": {"r²SCAN": {"a": 3.317, "c": 25.809}, "HSE06": {"a": 3.313, "c": 25.837}, "PBEsol": {"a": 3.317, "c": 25.791}}, "sites_in_r²SCAN": [["Zn", "3a", 0.0, 0.0, -0.0004], ["In", "3a", 0.0, 0.0, 0.2153], ["Ga", "3a", 0.0, 0.0, 0.4313], ["O", "3a", 0.0, 0.0, 0.0973], ["O", "3a", 0.0, 0.0, 0.3548], ["O", "3a", 0.0, 0.0, 0.507], ["O", "3a", 0.0, 0.0, 0.9232]], "starting_structure": "a calculated one from the Materials Project"}, "the_guest's_place_in_r²SCAN_as_fractions_of_the_cell": [0.0, 0.0, 0.216], "nearby_atoms_in_r²SCAN_in_Å_from_the_guest_with_x_along_a_and_y_in_the_plane_of_a_and_b": [["Li", 0.0, 0.0, 0.0], ["O", -1.71, 0.99, 1.06], ["O", 0.0, -1.97, 1.06], ["O", 1.71, 0.98, 1.06], ["O", -1.71, -0.99, -1.12], ["O", 0.0, 1.97, -1.12], ["O", 1.71, -0.99, -1.12], ["O", 0.0, 0.0, -3.13], ["In", 1.62, -2.81, -0.01], ["In", 1.62, 2.81, -0.01], ["In", -1.62, 2.81, -0.01], ["In", 3.24, 0.0, -0.01], ["In", -3.24, 0.0, -0.01], ["In", -1.62, -2.81, -0.01]]}, "notes": {"on all the methods": ["These values are for this defect alone, spread at random, with no clusters or precipitates. The higher concentrations may be far more than the crystal can dissolve.", "A charged defect comes with free carriers or with other defects that balance its charge, and their own scattering is left out, as is any heat that carriers conduct. For a shallow dopant, the free carriers can scatter more than the dopant does.", "The charge's pull on the ions is included only within the supercell. In 16 tests in r²SCAN, carrying it on to 11 Å by Coulomb's law typically raised the added resistivity by about 10% (from −4 to +21%), so it's probably a little low here, unless other charges screen that pull. The rates at the lowest frequencies typically rose by half, and at most nearly threefold, while some others fell. In 56 more tests it moved the lowest resonance by over 10% in about a tenth, and at most by a factor of two.", "Spin–orbit coupling is left out.", "In r²SCAN, the added resistivity at 1e20 per cm³ changes by 0.16% without the finest mesh of wavevectors, by relaxation times, and by 15% if the second neighbours' own force constants come from the strain alone.", "The real material's atoms are disordered, which scatters phonons strongly. This ordered model conducts much better, so a defect lowers its conductivity by a larger share.", "The pure crystal's own force constants and scattering rates were calculated once beforehand, in 1,491 core-hours, which the runs below leave out.", "VASP prints its BRMIX warning once in a charged cell's first, rough run, since that starts from neutral atoms' density. That one is harmless."], "on r²SCAN": ["The guest is held so loosely that it would move by 0.19 Å (root mean square) along its softest direction at 300 K, against 0.09 Å in the pure crystal. Harmonic force constants describe that poorly, so these values are rough."], "on HSE06": ["The guest is held so loosely that it would move by 0.22 Å (root mean square) along its softest direction at 300 K, against 0.08 Å in the pure crystal. Harmonic force constants describe that poorly, so these values are rough."], "on PBEsol": ["The guest is held so loosely that it would move by 0.18 Å (root mean square) along its softest direction at 300 K, against 0.09 Å in the pure crystal. Harmonic force constants describe that poorly, so these values are rough."]}, "run_times": ["r²SCAN relaxation in VASP (63 atoms): 960 s on 16 vCPUs (AMD EPYC).", "r²SCAN force constants in VASP (63 atoms): 2,866 s on 16 vCPUs (AMD EPYC).", "the change in the force constants, and the supercell's stability, 4 runs: 2 s each on 4 vCPUs (AMD EPYC, Intel Xeon).", "r²SCAN relaxation in VASP, 2 runs (175 atoms): 1,146 to 2,255 s each on 32 vCPUs (AMD EPYC).", "r²SCAN force constants in VASP, 3 runs (175 atoms): 2,165 to 3,870 s each on 32 vCPUs (AMD EPYC).", "the T-matrix, and the Boltzmann equation in phono3py, 3 runs: 189 to 203 s each on 16 vCPUs (Intel Xeon).", "the scattering's phase shifts, for any resonances, 3 runs: 81 to 105 s each on 16 vCPUs (AMD EPYC).", "HSE06 relaxation in VASP (63 atoms): 1,233 s on 16 vCPUs (AMD EPYC).", "HSE06 force constants in VASP, 3 runs (63 atoms): 1,230 to 2,243 s each on 16 vCPUs (AMD EPYC, Intel Xeon).", "PBEsol relaxation in VASP (63 atoms): 354 s on 16 vCPUs (AMD EPYC).", "PBEsol force constants in VASP (63 atoms): 819 s on 16 vCPUs (AMD EPYC)."]}